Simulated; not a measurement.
{"formula": "Sr3Pd2Au2Ge4", "space_group": "Immm", "property": "orbital make-up of the electronic states", "method": {"name": "r²SCAN, with Löwdin's projections of the states", "program": "our DFT code", "known_error": "In our tests on 61 crystals, our DFT code and VASP agreed within 0.05 eV on a centre and 1 point on a share nine times in ten, but another choice of orbitals often changes a share by 10 to 60% of itself, and typically moves a centre by 0.1 eV, or by 0.3 for an early metal's d and 0.7 for a metal's p."}, "notes": ["Our DFT code projects the states on free atoms' orbitals, made orthogonal by Löwdin's method, and our own script averages over energy, so counts and shares are approximate.", "A shell's centre is the mean energy of the middle 80% of its filled states, over all its element's atoms, and its marks are the means around their 10% and 90% points. Its count includes its share of the bonds, so a formally empty shell has one too.", "Energies are from the Fermi level, and states are counted down to −12 eV, or −17 for Ge 4s and Ge 4p. A shell may have gaps between its marks, so its centre is a mean and needn't be a level. Weight in a distant band can pull a mark far out, and the centre too.", "Densities of states are of both spins, and are converged to about 5%, except beside narrow peaks and in dips. Those at the Fermi level are averaged over about 0.1 eV, so beside a steep edge they take in its tail.", "The rest of the states lies in shells that aren't named, such as most elements' outer s, or in no orbital, as between the atoms. Most metals' empty p shells aren't projected on, so their neighbours' counts and shares take in part of that weight.", "The empty d shell of Sr is projected on for the shares, and not for the counts.", "The d shell of Sr is wide enough to take in part of the neighbours' states, so its weight at the Fermi level can be too high.", "These states are calculated without spin–orbit coupling, which would split Au 5d."], "structure": {"cell": {"a": 4.474, "b": 4.487, "c": 24.914}, "sites": [["Sr", "2a", 0, 0, 0], ["Sr", "4j", 0.5, 0, 0.1487], ["Pd", "4i", 0, 0, 0.2488], ["Au", "4j", 0.5, 0, 0.4005], ["Ge", "4i", 0, 0, 0.4504], ["Ge", "4j", 0.5, 0, 0.2967]], "relaxed_in": "r²SCAN", "starting_structure": "a calculated one from the Open Quantum Materials Database"}, "values": {"filled_shells": {"Pd 4d": {"electrons_per_atom": 9.3, "centre_eV": -3.52, "lower_mark_eV": -4.9, "upper_mark_eV": -2.0}, "Au 5d": {"electrons_per_atom": 9.7, "centre_eV": -5.07, "lower_mark_eV": -5.8, "upper_mark_eV": -3.9}, "Ge 4s": {"electrons_per_atom": 1.6, "centre_eV": -8.77, "lower_mark_eV": -10.3, "upper_mark_eV": -2.9}, "Ge 4p": {"electrons_per_atom": 3.3, "centre_eV": -2.84, "lower_mark_eV": -5.7, "upper_mark_eV": -0.5}}, "states_at_the_fermi_level_per_eV_per_atom": 0.5, "mean_states_per_eV_per_atom_in_ranges_from_the_fermi_level": {"−1.5 to 0 eV": 0.46, "−0.3 to 0 eV": 0.43, "0 to 0.3 eV": 0.48, "0 to 1.5 eV": 0.4}, "shares_at_the_fermi_level_percent": {"Ge 4p": 43, "Sr 4d": 27, "Pd 4d": 13, "Au 5d": 3, "Ge 4s": 3, "the rest": 10}, "states_at_the_fermi_level_per_eV_per_atom_of_its_element": {"Sr 4d": 0.5, "Pd 4d": 0.37, "Au 5d": 0.088, "Ge 4s": 0.041, "Ge 4p": 0.6}}, "ground_state": {"method": "r²SCAN", "program": "our DFT code", "energy_above_hull_meV_per_atom": 0, "magnetic_order": "none"}, "notes_on_the_results": {"notes": ["Within 1.5 eV of the Fermi level the density of states, per eV and atom and averaged over about 0.1 eV, is highest (0.66) at −0.95 eV. It stays above half of that from −2.23 to +1.08 eV, which reaches beyond those 1.5 eV. Within 1.5 eV of the Fermi level it is lowest (0.28) at the upper end of that range."]}, "run_times": {"this_property": ["Our DFT code, r²SCAN single point with density of states, 2 runs (11 atoms, 8×8×8 k-mesh, 15×15×15 k-mesh for the density of states): 72 to 78 s each on 16 vCPUs (AMD EPYC).", "Of these, the runs added for the analysis of the shells (methods run: r²SCAN) used 21 vCPU-minutes.", "Of these, the runs added for the analysis of the Fermi level (methods run: r²SCAN) used 19 vCPU-minutes.", "A calculation may also rest on runs that weren't added for it."]}}